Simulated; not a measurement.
{"formula": "Zr3RhIrIn3", "space_group": "P-6", "property": "Bader charges", "method": {"name": "r²SCAN, with Bader's analysis of the density", "program": "our DFT code", "known_error": "In our tests on over 100 crystals, our DFT code's and VASP's mean charges of an element differed by 0.01 e in the median, and by about 0.3 e at most, in perchlorates, where our DFT code's match a calculation with all the electrons."}, "notes": ["A Bader charge is not an oxidation state: in a salt it's usually smaller, and in an alloy it also counts how the atoms share the space.", "Our own script averages the atoms' charges, and gives any maximum of the density on a bond between two like atoms of a non-metal or metalloid to those atoms.", "Electrons between the atoms, as in an electride, count as an atom's unless the density has a maximum there.", "The values leave out spin–orbit coupling."], "values": {"mean_charges_e": {"Zr": 1.56, "Rh": -1.61, "Ir": -1.93, "In": -0.38}, "mean_basin_volumes_Å3": {"Zr": 14.5, "Rh": 22.4, "Ir": 24.4, "In": 23.5}}, "structure": {"cell": {"a": 7.469, "c": 3.33}, "sites": [["Zr", "3j", 0.0911, 0.3353, 0], ["Rh", "1b", 0, 0, 0.5], ["Ir", "1d", "1/3", "2/3", 0.5], ["In", "3k", 0.4332, 0.3304, 0.5]], "relaxed_in": "r²SCAN", "starting_structure": "a calculated one from the Open Quantum Materials Database"}, "ground_state": {"method": "r²SCAN", "program": "our DFT code", "energy_above_hull_meV_per_atom": 0, "magnetic_order": "none"}, "run_times": {"this_property": ["Our DFT code, r²SCAN single point with Bader charges (8 atoms, 735 k-points): 31 s on 4 vCPUs (AMD EPYC)."]}}